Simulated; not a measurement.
{"formula": "NaUSiO5", "space_group": "C2/c", "property": "altermagnetism and spin splitting", "method": {"name": "r²SCAN+U (U = 1 eV on uranium)", "program": "dft", "known_error": "Its classing of a given order agreed with a second analysis for all 137 antiferromagnets in our tests, and r²SCAN overstated the largest splitting by 40% in the one metal that we set against photoemission (Yang et al., arXiv:2405.12575)."}, "notes": ["These values belong to the calculated collinear order, which may well not be the real one, and another order would have others.", "The splittings leave out spin–orbit coupling, and are between each band and the same band of the other spin at its k-point. A mean splitting is over a mesh of 1,009 k-points that is skewed to keep off the planes where symmetry allows no splitting. Bands are paired in order of energy, which understates a splitting where they cross.", "The remaining notes are on the crystal's structure and ground state.", "The moments on uranium are the spins alone, without the orbital moment, which opposes the spin and is usually as large or larger. The real moments on uranium, and their order, may be quite different, or they may vanish.", "In our tests on UO₂, CeO₂ and CeF₃, the gap in r²SCAN+U was about 1 to 3 eV too narrow (against the measured gaps in Chen and Kaltsoyannis, J. Phys. Chem. C 126, 11426, 2022; Lukens et al., Chemical Science, 2023; and Itoh et al., Journal of Luminescence, 2009).", "With spin–orbit coupling a gap in r²SCAN+U is usually too narrow, so it needn't be nearer the real one than the gap without.", "r²SCAN+U can choose the wrong magnetic order, or give one to a crystal that really has none."], "caution": "Some of these results are doubtful; see the notes after them.", "structure": {"cell": {"a": 7.063, "b": 9.021, "c": 7.793, "beta": 114.61}, "sites": [["Na", "4e", 0, 0.3386, 0.25], ["U", "4a", 0, 0, 0], ["Si", "4e", 0, 0.678, 0.25], ["O", "4e", 0, 0.0857, 0.25], ["O", "8f", 0.0968, 0.2165, 0.635], ["O", "8f", 0.1768, 0.4326, 0.8965]], "relaxed_in": "r²SCAN+U (U = 1 eV on uranium)", "starting_structure": "a calculated one from the Alexandria database"}, "values": {"is_altermagnet": true, "largest_spin_moment_within_a_sphere_μB": 0.89, "wave_type": "d", "mean_splitting_in_the_top_1_eV_of_filled_states_eV": 0.001, "mean_splitting_in_the_bottom_1_eV_of_empty_states_eV": 0.022, "largest_splitting_in_those_filled_states_eV": 0.004, "is_clearly_below_other_sorts_of_order": false, "best_other_order_less_best_altermagnet_meV_per_magnetic_atom": -0.1}, "ground_state": {"method": "r²SCAN+U", "program": "dft", "energy_above_hull_meV_per_atom": 0, "magnetic_order": "antiferromagnetic"}, "notes_on_the_results": {"notes": ["In the calculated order, spins are opposed in all of the U–U pairs at 3.90 Å. The real crystal's pattern can be another.", "It is an altermagnet, of d-wave type. No translation or inversion takes one spin's atoms to the other's, but a twofold rotation does. So the two spins' bands are split, with a sign that changes across two surfaces through Γ. Of the orders that were searched, the best that isn't an altermagnet lies within 0.5 meV per U of it, which is too close to rank. That compares the best order of each sort on the structure and k-points of the search's rougher runs, and so leaves out what each gains by relaxing. An order that alternates from cell to cell is no altermagnet. For each of the 5 distinct ways to double the cell, the one that is most like this order was also run, with no atom moved from this order's own relaxed structure. The lowest of those, which alternates across the (010) planes, lies within 0.5 meV per U of it, which is too close to rank. The energy that is given for the best other order counts the lowest of the doubled cells too."]}, "run_times": {"this_property": ["r²SCAN+U single point with band energies, 2 runs (16 atoms, 160 k-points, bands at 252 k-points, spin-polarised): 85 to 99 s each on 16 vCPUs (Intel Xeon).", "r²SCAN+U single point, 6 runs (spin-polarised): from 37 s (16 atoms, 96 k-points) to 2.8 min (32 atoms, 48 k-points) on 16 vCPUs (Intel Xeon), summing to 8.1 min.", "Together these used 3.0 vCPU-hours."]}}